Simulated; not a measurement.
{"formula": "Ra2MnBr6", "space_group": "P2_1/c", "property": "effective masses", "method": {"name": "r²SCAN+U+rVV10 without spin–orbit coupling or phonons, as the bare bands' conductivity masses, averaged over each edge's carriers at 300 K", "program": "The DFT code and BoltzTraP2 26.3.1"}, "notes": ["A carrier's mass is the harmonic mean over directions.", "The distance to the next band is the least at one k-point, among the states within 0.1 eV of the edge.", "Spin–orbit coupling on its heavy atoms can change the masses markedly.", "The moments are held in their order, which a real crystal may have lost at 300 K. Another order, even of nearly the same energy, can halve or double a heavy mass.", "Values are capped at 50 mₑ. A heavier mass is only rough, and the interpolation's noise can make it far too light.", "These masses can depend strongly on the U, and with the same U two codes differed by a quarter in one of our tests. Real carriers in such a crystal may hop as small polarons, which are left out.", "Coordinates of k are in the reciprocal axes of the conventional cell.", "The remaining notes are on the crystal's structure and ground state.", "Nearly all the compounds of Ra from which the hull is built are copies of like elements' compounds, so a missing competing phase is likelier than usual.", "In our tests on five chlorides and bromides, the gap in r²SCAN with a U was up to 1.5 eV too narrow.", "r²SCAN+U+rVV10 can choose the wrong magnetic order, or give one to a crystal that really has none."], "caution": "Some of these results are doubtful; see the notes after them.", "structure": {"cell": {"a": 7.03, "b": 8.354, "c": 12.628, "beta": 125.24}, "sites": [["Ra", "4e", 0.1992, 0.0994, 0.7423], ["Mn", "2a", 0, 0, 0], ["Br", "4e", 0.1253, 0.2082, 0.4567], ["Br", "4e", 0.2788, 0.6696, 0.4589], ["Br", "4e", 0.3328, 0.0138, 0.2528]], "relaxed_in": "r²SCAN+U+rVV10 (U = 1.7 eV on Mn)", "starting_structure": "a guess, made by putting other elements into another crystal's structure, with its cell estimated from like compounds, by learned potentials and a fit to DFT's volumes"}, "values": {"electron_mass_mₑ": 3.3, "electron_masses_by_direction_mₑ": {"along b": 1.7, "at 2° from a": 5.1, "at 2° from the normal to the ab plane": 8.4}, "electron_density_of_states_mass_mₑ": 2.8, "effective_density_of_conduction_states_at_300_K_per_cm3": 1.2e+20, "conduction_bottom_at": "zone-boundary point k = (0.5, 0, −1)", "distance_to_the_next_conduction_band_of_its_spin_eV": 0.1, "hole_mass_mₑ": "over 50", "hole_masses_by_direction_mₑ": {"at 17° from the normal to the bc plane": "over 50", "at 17° from c": "over 50", "along b": "over 50"}, "hole_density_of_states_mass_mₑ": 17, "effective_density_of_valence_states_at_300_K_per_cm3": 1.8e+21, "valence_top_at": "zone-boundary point k = (0, 0.5, 0.5)", "distance_to_the_next_valence_band_of_its_spin_eV": 0.15}, "ground_state": {"method": "r²SCAN+U+rVV10", "program": "dft", "energy_above_hull_meV_per_atom": 6, "magnetic_order": "antiferromagnetic"}, "notes_on_the_results": {"notes": ["Holes, whose edge lies at the zone-boundary point k = (0, 0.5, 0.5): 55 mₑ at 17° from the normal to the bc plane, 91 at 17° from c and 110 along b, with a harmonic mean of 78. Their density-of-states mass, with all bands and valleys, is 17.0 mₑ. At the edge's own wavevector, the next band of its spin lies 0.20 eV lower. Among the states within 0.1 eV of the edge, that vertical distance falls to about 0.15 eV.", "HSE06 puts the conduction bottom at Γ, so the electrons' masses may differ from these.", "The remaining notes are on the crystal's structure and ground state.", "The spins lie 7.0 Å or more apart and hardly couple, so they would be paramagnetic at all but the lowest temperatures."], "on_the_method": {"known_error": "We have no test on magnets or on bands as narrow as its electrons' and holes', whose masses depend strongly on the functional and the U, and whose real carriers often hop as small polarons."}}, "run_times": {"this_property": ["r²SCAN+U+rVV10 single point with band energies, 6 runs (18 atoms, 72 k-points, spin-polarised): from 1.7 min (bands at 50 k-points) to 6.1 min (bands at 320 k-points) on 16 vCPUs (Intel Xeon), summing to 22 min.", "BoltzTraP2, band interpolation and Boltzmann transport (18 atoms, 12 bands, 463 irreducible k-points): 7 s on 4 vCPUs (Intel Xeon).", "Together these used 6.0 vCPU-hours."]}}